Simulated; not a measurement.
{"formula": "LiMgVF6", "space_group": "P4_2nm", "property": "band gap", "method": {"name": "HSE06, without phonons or spin–orbit coupling", "program": "dft", "known_error": "In our tests on 44 magnetic insulators of 3d metals, HSE06 missed the measured gap, mostly an edge of absorption, by 0.7 eV on average, and was usually too wide."}, "notes": ["The least direct gap is taken within one spin.", "HSE06's band edges were sought on its k-mesh, at points where the ground state's bands lie at or near their edges, and where its own levels pointed to a narrower gap. So a place that symmetry doesn't fix is usually taken from those bands, and is only rough.", "Excitations within a partly filled d shell can absorb light far below this gap.", "Coordinates of k are in the reciprocal axes of the conventional cell.", "The remaining notes are on the crystal's structure and ground state.", "r²SCAN+U can choose the wrong magnetic order, or give one to a crystal that really has none."], "caution": "The crystal's structure or ground state is in some doubt; see the notes after the results.", "structure": {"cell": {"a": 4.618, "c": 9.098}, "sites": [["Li", "2a", 0, 0, 0], ["Mg", "2a", 0, 0, 0.3339], ["V", "2a", 0, 0, 0.6683], ["F", "4c", 0.1938, 0.1938, 0.504], ["F", "4c", 0.1984, 0.1984, 0.829], ["F", "4c", 0.2043, 0.2043, 0.1709]], "relaxed_in": "r²SCAN+U (U = 1 eV on V)", "starting_structure": "a calculated one from the Alexandria database"}, "values": {"band_gap_eV": 3.68, "gap_type": "indirect, but nearly direct", "valence_top_at": "Z", "conduction_bottom_at": "near k = (0.36, 0, 0)", "least_direct_gap_eV": 3.71, "least_direct_gap_at": "Γ", "sizes_of_the_largest_moments_within_atomic_spheres_μB": {"V": 1.55}}, "ground_state": {"method": "r²SCAN+U", "program": "dft", "energy_above_hull_meV_per_atom": 0, "band_gap_eV": 1.84, "magnetic_order": "ferromagnetic", "kind_of_order_is_decided_in_this_method": false}, "notes_on_the_results": {"notes": ["Both edges belong to the majority spin.", "The remaining notes are on the crystal's structure and ground state.", "The magnetic order is undecided, since the lowest states are too close to rank with confidence."]}, "run_times": {"this_property": ["HSE06 single point with band energies (18 atoms, 75 k-points, bands at 6 k-points, spin-polarised): 51 s on 16 vCPUs (AMD EPYC)."]}}